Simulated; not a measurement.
{"formula": "Rh2Si", "space_group": "Pnma", "property": "relaxed structure and ground state", "method": {"name": "HSEsol", "program": "dft", "in_general": "The crystal is relaxed with density functional theory in a plane-wave PAW code, using HSEsol, a hybrid of PBEsol with a quarter of exact exchange at short range, with spin. DFT starts from a learned potential's guess (PET-MAD or PET-OMat) where that lies near the starting structure, and from the starting structure too where the guess goes far. A few collinear magnetic orders are tried wherever a moment survives, and the relaxation keeps the starting symmetry unless such an order lowers it. All this is at 0 K, for perfectly ordered crystals, without zero-point energy, spin–orbit coupling, a Hubbard U or long-range dispersion forces. Here r²SCAN relaxes each crystal first and searches its magnetic orders. HSEsol then relaxes it again on a coarser k-mesh, and its energy is corrected to the usual mesh by the change that r²SCAN shows between the two. In HSE06, where we tested it, that leaves an error of about 2 meV per atom in an insulator, and up to 20 in a metal. Where both functionals give a crystal no moments and a gap of over 0.15 eV, and r²SCAN shows that the coarser mesh displaces its structure, that is corrected in the same way.", "caveats": ["HSEsol keeps HSE06's screening length, which HSE06's authors chose partly by its agreement with 13 solids' measured band gaps."]}, "notes": ["HSEsol began from r²SCAN's result, and ran on a coarser k-mesh. Its energy is corrected to the usual mesh by the change that r²SCAN shows between the two, which in a metal leaves it uncertain by 5 to 20 meV per atom."], "structure": {"cell": {"a": 5.303, "b": 3.896, "c": 7.352}, "sites": [["Rh", "4c", 0.026, 0.25, 0.2013], ["Rh", "4c", 0.1631, 0.25, 0.5703], ["Si", "4c", 0.2168, 0.25, 0.8963]], "relaxed_in": "HSEsol", "starting_structure": "a calculated one from the Materials Project", "before_relaxation": {"space_group": "Pnma", "cell": {"a": 5.457, "b": 3.926, "c": 7.376}, "sites": [["Rh", "4c", 0.027, 0.25, 0.1964], ["Rh", "4c", 0.159, 0.25, 0.5699], ["Si", "4c", 0.2232, 0.25, 0.8937]]}}, "values": {"volume_Å3_per_atom": 12.66, "density_g_per_cm3": 10.23, "formation_energy_eV_per_atom": -0.958, "band_gap_eV": 0.0, "magnetic_order": "ferromagnetic", "net_spin_moment_μB_per_formula_unit": 0.34, "largest_atomic_spin_moment_μB": 0.24}, "notes_on_the_results": {"notes": ["Relaxed Rh₂Si: space group Pnma, 12 atoms in the primitive cell, 12.66 Å³ per atom, 10.23 g/cm³", "Neighbours: Rh1 has 5 Si (2 at 2.44, 1 at 2.46 and 2 at 2.78 Å) and 8 Rh at 2.73 to 2.81 Å. Rh2 has 5 Si (4 at 2.38 to 2.42 and 1 at 2.95 Å) and 8 Rh at 2.73 to 2.81 Å. Si has 10 Rh (7 at 2.38 to 2.46 and 3 at 2.78 to 2.95 Å). The shortest Si–Si distance is 3.38 Å.", "Formation energy: −0.958 eV per atom, from fcc Rh (space group Fm-3m) and Si (space group Fd-3m).", "Magnetism: ferromagnetic, with a net moment of 0.34 μB per formula unit (μ₀M = 0.104 T). The moments within atomic spheres, whose radii are about 0.4 of each atom's shortest bond and so grow with it, are Rh1 0.24, Rh2 0.13 μB. r²SCAN gives smaller moments or none. These came from a start with parallel high spins in HSEsol, which ended 2 meV per atom below its run from r²SCAN's state, before any atom moved. Opposed spins of that size weren't tried, so they may lie lower.", "r²SCAN had relaxed the crystal to 13.13 Å³ per atom.", "Band gap (HSEsol): none, so it is a metal."]}, "run_times": {"this_calculation": ["r²SCAN single point, 14 runs (12 atoms): from 6 s (108 k-points) to 20 s (540 k-points) on 4 vCPUs (AMD EPYC), summing to 3.1 min.", "r²SCAN single point, 3 runs (12 atoms, spin-polarised): from 6 s (210 k-points, light settings) to 11 s (560 k-points) on 16 vCPUs (AMD EPYC), summing to 28 s.", "r²SCAN relaxation (12 atoms, 240 k-points, 7 steps): 7 s on 16 vCPUs (AMD EPYC).", "HSEsol single point, 3 runs (12 atoms, 108 k-points): from 97 s to 9.2 min (spin-polarised) on 16 vCPUs, summing to 14 min.", "HSEsol relaxation, 2 runs (12 atoms, 108 k-points): 16 min (12 steps) and 26 min (spin-polarised, 8 steps) on 16 vCPUs (Intel Xeon).", "Together these used 15 vCPU-hours."]}}